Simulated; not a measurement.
{"formula": "Sr4MgGa2", "space_group": "R-3m", "property": "relaxed structure and formation energy", "method": {"name": "r²SCAN", "program": "dft", "known_error": "On alloys and other crystals with few anions or none in our tests, it missed measured formation enthalpies by 0.05 eV per atom and volumes by 1.5% on average. Its competing phases and elements may have used any of our builds. Put on one zero, their energies agreed within 0.13 meV per atom in nine of ten, but about one magnetic run in fifty ended in another state."}, "notes": ["A learned potential took the relaxation's first steps, and DFT finished it. No distortion of lower symmetry was looked for, except any that an order of spins or orbitals brings, so the crystal may be unstable against one.", "The hull is built from a list of measured and predicted phases of these elements, in the same method. Most of those were relaxed by a learned potential and then loosely by DFT, which in a few left the potential's cell as it was.", "The states at the Fermi level are averaged over about 0.1 eV.", "A label such as Sr1 counts that element's sites, in the structure's order.", "The formation energy is relative to fcc Sr (ferromagnetic in r²SCAN, unlike the real metal; the moments lower that metal by about 8 meV per Sr atom), hcp Mg and α-Ga.", "Our list of phases has no other structure of this formula, so none was compared."], "caution": "Some of these results are doubtful; see the notes after them.", "values": {"formation_energy_eV_per_atom": -0.24, "energy_above_hull_meV_per_atom": 79, "cohesive_energy_eV_per_atom": 2.32, "band_gap_eV": 0.0, "states_at_fermi_level_per_eV_per_atom": 0.68, "unenhanced_sommerfeld_coefficient_mJ_per_K2_per_mol_of_atoms": 1.61, "density_g_per_cm3": 3.51, "volume_Å3_per_atom": 34.78, "magnetic_order": "ferromagnetic", "kind_of_order_is_decided_in_this_method": false, "net_moment_μB_per_formula_unit": 0.26, "dimensions_of_bonding": 3, "is_polar": false, "nearest_neighbours_Å": {"Sr–Ga": 3.32, "Sr–Mg": 3.46}, "neighbours": {"Sr1": "4 Ga (1 at 3.46 and 3 at 3.50 Å), 1 Mg at 3.48 Å and 6 Sr (3 at 3.84 and 3 at 3.90 Å)", "Sr2": "4 Ga (3 at 3.32 and 1 at 3.38 Å), 3 Mg at 3.46 Å and 3 Sr at 3.90 Å", "Mg": "8 Sr (6 at 3.46 and 2 at 3.48 Å)", "Ga": "8 Sr at 3.32 to 3.50 Å"}, "shortest_distances_of_other_pairs_Å": {"Mg–Ga": 3.85}, "lowest_mixture_of_other_formulas": [{"formula": "Sr8Ga7", "space_group": "P2_13", "share_of_atoms": 0.612, "formation_energy_eV_per_atom": -0.481, "structure_is_from": "the Materials Project"}, {"formula": "SrMg2", "space_group": "P6_3/mmc", "share_of_atoms": 0.214, "formation_energy_eV_per_atom": -0.111, "structure_is_from": "the Materials Project"}, {"formula": "Sr", "share_of_atoms": 0.173}], "energy_above_that_mixture_meV_per_atom": 79}, "structure": {"cell": {"a": 5.571, "c": 27.175}, "sites": [["Sr", "6c", 0, 0, 0.1282], ["Sr", "6c", 0, 0, 0.3802], ["Mg", "3a", 0, 0, 0], ["Ga", "6c", 0, 0, 0.2557]], "relaxed_in": "r²SCAN", "before_relaxation": {"source": "a calculated one from the Alexandria database", "space_group": "R-3m", "cell": {"a": 5.602, "c": 27.255}, "sites": [["Sr", "6c", 0, 0, 0.128], ["Sr", "6c", 0, 0, 0.3797], ["Mg", "3a", 0, 0, 0], ["Ga", "6c", 0, 0, 0.2551]]}}, "notes_on_the_results": {"notes": ["The magnetic order is undecided, since the lowest states are too close to rank with confidence. DFT often gives a metal weak moments that the real one lacks, so this one's may not be real."]}, "run_times": {"relaxation_and_ground_state": ["The learned potential PET-MAD, first guess at the structure, which DFT may not use (7 atoms): 11 s on 4 vCPUs (AMD EPYC).", "r²SCAN single point, 8 runs (7 atoms): from 5 s (196 k-points, light settings) to 27 s (196 k-points, spin-polarised, light settings) on 4 vCPUs (AMD EPYC), summing to 1.8 min.", "r²SCAN single point, 4 runs (14 atoms, spin-polarised, light settings): from 7 s (98 k-points) to 27 s (100 k-points) on 16 vCPUs (AMD EPYC), summing to 54 s.", "r²SCAN relaxation, 2 runs (7 atoms, 196 k-points, spin-polarised, 5 steps): 15 to 16 s each on 16 vCPUs (AMD EPYC).", "r²SCAN single point with band energies (7 atoms, 392 k-points, bands at 98 k-points, spin-polarised): 18 s on 16 vCPUs (AMD EPYC).", "Together these used 35 vCPU-minutes."]}}